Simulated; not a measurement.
{"formula": "LaAg5Ga2", "space_group": "Immm", "property": "orbital make-up of the electronic states", "method": {"name": "r²SCAN, with Löwdin's projections of the states", "program": "our DFT code", "known_error": "In our tests on 61 crystals, our DFT code and VASP agreed within 0.05 eV on a centre and 1 point on a share nine times in ten, but another choice of orbitals often changes a share by 10 to 60% of itself, and typically moves a centre by 0.1 eV, or by 0.3 for an early metal's d and 0.7 for a metal's p."}, "notes": ["Our DFT code projects the states on free atoms' orbitals, made orthogonal by Löwdin's method, and our own script averages over energy, so counts and shares are approximate.", "A shell's centre is the mean energy of the middle 80% of its filled states, over all its element's atoms, and its marks are the means around their 10% and 90% points. Its count includes its share of the bonds, so a formally empty shell has one too.", "Energies are from the Fermi level, and states are counted down to −12 eV, or −17 for La 5d, Ga 4s and Ga 4p. A shell may have gaps between its marks, so its centre is a mean and needn't be a level. Weight in a distant band can pull a mark far out, and the centre too.", "Densities of states are of both spins, and are converged to about 5%, except beside narrow peaks and in dips. Those at the Fermi level are averaged over about 0.1 eV, so beside a steep edge they take in its tail.", "The rest of the states lies in shells that aren't named, such as most elements' outer s, or in no orbital, as between the atoms. Most metals' empty p shells aren't projected on, so their neighbours' counts and shares take in part of that weight.", "The d shell of La is wide enough to take in part of the neighbours' states, so its weight in the filled states and at the Fermi level can be too high.", "The f shell of La is empty in the free atom, so its count is mixed in from other states, and its weight in the filled states and at the Fermi level depends much on the projection."], "structure": {"cell": {"a": 4.193, "b": 7.619, "c": 10.054}, "sites": [["La", "2a", 0, 0, 0], ["Ag", "2d", 0.5, 0, 0.5], ["Ag", "8l", 0, 0.1854, 0.3542], ["Ga", "4j", 0.5, 0, 0.2406]], "relaxed_in": "r²SCAN", "starting_structure": "a calculated one from the Alexandria database"}, "values": {"filled_shells": {"La 5d": {"electrons_per_atom": 2.1, "centre_eV": -2.11, "lower_mark_eV": -6.2, "upper_mark_eV": -0.3}, "La 4f": {"electrons_per_atom": 0.1, "centre_eV": -1.56, "lower_mark_eV": -5.2, "upper_mark_eV": -0.1}, "Ag 4d": {"electrons_per_atom": 9.8, "centre_eV": -4.97, "lower_mark_eV": -6.0, "upper_mark_eV": -3.9}, "Ga 4s": {"electrons_per_atom": 1.4, "centre_eV": -6.6, "lower_mark_eV": -8.4, "upper_mark_eV": -2.1}, "Ga 4p": {"electrons_per_atom": 2.6, "centre_eV": -2.6, "lower_mark_eV": -5.9, "upper_mark_eV": -0.4}}, "states_at_the_fermi_level_per_eV_per_atom": 0.39, "mean_states_per_eV_per_atom_in_ranges_from_the_fermi_level": {"−1.5 to 0 eV": 0.46, "−0.3 to 0 eV": 0.41, "0 to 0.3 eV": 0.44, "0 to 1.5 eV": 0.43}, "shares_at_the_fermi_level_percent": {"Ga 4p": 38, "La 5d": 26, "Ag 4d": 9, "La 4f": 3, "Ga 4s": 3, "the rest": 20}, "states_at_the_fermi_level_per_eV_per_atom_of_its_element": {"La 5d": 0.81, "La 4f": 0.1, "Ag 4d": 0.059, "Ga 4s": 0.05, "Ga 4p": 0.61}}, "ground_state": {"method": "r²SCAN", "program": "our DFT code", "energy_above_hull_meV_per_atom": 98, "magnetic_order": "none"}, "notes_on_the_results": {"notes": ["Within 1.5 eV of the Fermi level the density of states, per eV and atom and averaged over about 0.1 eV, is highest (0.58) at −1.25 eV. Within 1.5 eV of the Fermi level it is lowest (0.35) at the lower end of that range."]}, "run_times": {"this_property": ["Our DFT code, r²SCAN single point with density of states (8 atoms, 10×10×10 k-mesh, 18×18×18 k-mesh for the density of states): 45 s on 16 vCPUs (AMD EPYC)."]}}